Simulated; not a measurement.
{"formula": "Nb5VRu4", "space_group": "P4/mmm", "property": "relaxed structure and formation energy", "method": {"name": "r²SCAN", "program": "dft", "known_error": "On alloys and other crystals with few anions or none in our tests, it missed measured formation enthalpies by 0.05 eV per atom and volumes by 1.5% on average. Its competing phases and elements may have used any of our builds. Put on one zero, their energies agreed within 0.13 meV per atom in nine of ten, but about one magnetic run in fifty ended in another state."}, "notes": ["DFT took every step of the relaxation. No distortion of lower symmetry was looked for, except any that an order of spins or orbitals brings, so the crystal may be unstable against one.", "The hull is built from a list of measured and predicted phases of these elements, in the same method. Most of those were relaxed by a learned potential and then loosely by DFT, which in a few left the potential's cell as it was.", "In our tests the cohesive energies of 22 transition metals missed by 0.4 eV per atom on average, and a compound carries its elements' errors in proportion.", "The states at the Fermi level are averaged over about 0.1 eV.", "A label such as Nb1 counts that element's sites, in the structure's order.", "The formation energy is relative to bcc Nb, bcc V and hcp Ru.", "Our list of phases has no other structure of this formula, so none was compared.", "The calculation leaves out spin–orbit coupling, which is strong on Ru, and can change or remove the moments, and with them the order and any gap."], "caution": "Some of these results are doubtful; see the notes after them.", "structure": {"cell": {"a": 3.162, "c": 15.744}, "sites": [["Nb", "1a", 0, 0, 0], ["Nb", "2g", 0, 0, 0.2005], ["Nb", "2g", 0, 0, 0.4036], ["V", "1d", 0.5, 0.5, 0.5], ["Ru", "2h", 0.5, 0.5, 0.1001], ["Ru", "2h", 0.5, 0.5, 0.2979]], "relaxed_in": "r²SCAN", "before_relaxation": {"source": "a calculated one from the Alexandria database", "space_group": "P4/mmm", "cell": {"a": 3.191, "c": 15.772}, "sites": [["Nb", "1a", 0, 0, 0], ["Nb", "2g", 0, 0, 0.2009], ["Nb", "2g", 0, 0, 0.4038], ["V", "1d", 0.5, 0.5, 0.5], ["Ru", "2h", 0.5, 0.5, 0.0991], ["Ru", "2h", 0.5, 0.5, 0.2979]]}}, "values": {"formation_energy_eV_per_atom": -0.233, "energy_above_hull_meV_per_atom": 71, "cohesive_energy_eV_per_atom": 6.43, "band_gap_eV": 0.0, "states_at_fermi_level_per_eV_per_atom": 0.96, "unenhanced_sommerfeld_coefficient_mJ_per_K2_per_mol_of_atoms": 2.27, "density_g_per_cm3": 9.7, "volume_Å3_per_atom": 15.74, "magnetic_order": "antiferromagnetic", "kind_of_order_is_decided_in_this_method": false, "net_moment_μB_per_formula_unit": 0.0, "dimensions_of_bonding": 3, "is_polar": false, "nearest_neighbours_Å": {"Nb–V": 2.7, "Nb–Ru": 2.71}, "neighbours": {"Nb1": "8 Ru at 2.74 Å and 6 Nb at 3.16 Å", "Nb2": "8 Ru (4 at 2.71 and 4 at 2.74 Å) and 6 Nb (5 at 3.16 and 1 at 3.20 Å)", "Nb3": "4 V at 2.70 Å, 4 Ru at 2.79 Å and 6 Nb (1 at 3.04, 4 at 3.16 and 1 at 3.20 Å)", "V": "8 Nb at 2.70 Å, 4 V at 3.16 Å and 2 Ru at 3.18 Å", "Ru1": "8 Nb at 2.74 Å and 6 Ru (1 at 3.11, 1 at 3.15 and 4 at 3.16 Å)", "Ru2": "8 Nb (4 at 2.71 and 4 at 2.79 Å), 5 Ru (1 at 3.11 and 4 at 3.16 Å) and 1 V at 3.18 Å"}, "lowest_mixture_of_other_formulas": [{"formula": "Nb2Ru", "space_group": "P-3m1", "share_of_atoms": 0.45, "formation_energy_eV_per_atom": -0.275, "structure_is_from": "OQMD"}, {"formula": "NbRu", "space_group": "Immm", "share_of_atoms": 0.4, "formation_energy_eV_per_atom": -0.309, "structure_is_by_analogy": true}, {"formula": "V2Ru", "space_group": "I4/mmm", "share_of_atoms": 0.15, "formation_energy_eV_per_atom": -0.374, "structure_is_from": "OQMD"}], "energy_above_that_mixture_meV_per_atom": 71, "lower_form_from_a_second_start": {"space_group": "P4/mmm", "cell": {"a": 3.11, "c": 16.316}, "sites": [["Nb", "1a", 0, 0, 0], ["Nb", "2g", 0, 0, 0.204], ["Nb", "2g", 0, 0, 0.4051], ["V", "1d", 0.5, 0.5, 0.5], ["Ru", "2h", 0.5, 0.5, 0.1117], ["Ru", "2h", 0.5, 0.5, 0.3026]]}}, "notes_on_the_results": {"notes": ["A second start reached a lower form with another magnetic state, so the kind of order isn't decided.", "Started from a learned potential's guess instead, DFT relaxes the crystal into another form, with space group P4/mmm and 15.79 Å³ per atom, which is 4 meV per atom lower. That form is ferromagnetic, with moments of up to 0.26 μB within atomic spheres.", "Neighbours in that form: Nb1 has 8 Ru at 2.86 Å and 6 Nb (4 at 3.11 and 2 at 3.33 Å). Nb2 has 8 Ru (4 at 2.67 and 4 at 2.73 Å) and 6 Nb (4 at 3.11, 1 at 3.28 and 1 at 3.33 Å). Nb3 has 4 V at 2.69 Å, 4 Ru at 2.76 Å and 6 Nb (1 at 3.10, 4 at 3.11 and 1 at 3.28 Å). V has 8 Nb at 2.69 Å, 4 V at 3.11 Å and 2 Ru at 3.22 Å. Ru1 has 8 Nb (4 at 2.67 and 4 at 2.86 Å) and 5 Ru at 3.11 Å. Ru2 has 8 Nb (4 at 2.73 and 4 at 2.76 Å), 5 Ru at 3.11 Å and 1 V at 3.22 Å.", "The other values and the later notes are of the crystal, and not of that form.", "The magnetic order is undecided, since the lowest states are too close to rank with confidence. DFT often gives a metal weak moments that the real one lacks, so this one's may not be real."]}, "run_times": {"relaxation_and_ground_state": ["The learned potential PET-OMat, first guess at the structure, which DFT may not use (10 atoms): 8 s on 4 vCPUs (Intel Xeon).", "r²SCAN single point, 10 runs (10 atoms): from 7 s (256 k-points, light settings) to 39 s (256 k-points, spin-polarised, light settings) on 4 vCPUs, summing to 3.5 min.", "r²SCAN single point, 18 runs (spin-polarised): from 7 s (10 atoms, 576 k-points) to 69 s (20 atoms, 288 k-points) on 16 vCPUs, summing to 9.1 min.", "r²SCAN relaxation, 5 runs (spin-polarised): from 8 s (10 atoms, 288 k-points, 4 steps) to 96 s (20 atoms, 288 k-points, 6 steps) on 16 vCPUs, summing to 3.6 min.", "r²SCAN relaxation (10 atoms, 98 k-points, spin-polarised, 5 steps): 16 s on 4 vCPUs (AMD EPYC).", "r²SCAN single point, 7 runs (spin-polarised, light settings): from 30 s (20 atoms, 128 k-points) to 2.4 min (40 atoms, 64 k-points) on 16 vCPUs (Intel Xeon), summing to 8.8 min.", "r²SCAN single point with band energies (20 atoms, 288 k-points, bands at 120 k-points, spin-polarised): 2.1 min on 16 vCPUs (Intel Xeon).", "Together these used 6.6 vCPU-hours."]}}